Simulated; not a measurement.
{"material": "amorphous SiO₂/largely crystalline HfO₂ with an oxide layer of 75% Lu and 25% Gd", "family": "dipole layers between amorphous silica and largely crystalline hafnia", "design": {"dopant": "Lu", "codopant": "Gd", "share": 25}, "added_cations_1e14_per_cm2": {"Gd": 1.81, "Lu": 5.44}, "method": "Learned potentials made this structure. NEP89 quenched the two films, and PET-MAD relaxed them, and then, with every mass set to 25 u, melted the middle of the stack at 5000 K, held it at 3200 K for 4.5 ps, cooled it to 1400 K in 9 ps and then to 100 K, and relaxed it. r²SCAN in VASP at 420 eV (PAW, Γ point, dipole correction) then relaxed it for up to 12 steps, towards 0.12 eV/Å. Atoms tagged 0 stayed where the potentials put them, and those tagged 2 moved as one body. A threshold shift is the vacuum step of a blank, which is the same stack with a layer of HfO₂, less this stack's. The learned potential is poor for open 4f shells, so it melted Y in place of Gd, and only the DFT relaxation tells the two apart. There Gd is trivalent, with its 4f electrons held in the core, so their levels are left out of the gap. Our DFT code has no PAW file of Eu, Gd or Yb with 4f in the core, so VASP calculated these cells. The undoped ones are our DFT code's.", "check_against_measurements": "This method missed its check: for six elements, differences between mean shifts were 0.32 V off, where 0.25 was allowed and predicting no change gives 0.44. That supports a large change's direction, and not its size. The other quantities are unchecked. Measured with Gd alone, in other stacks: about −0.35 V from a cap of unknown dose, though +0.11 V without the gate's silicon overlayer (Caraveo-Frescas et al., Applied Physics Letters, 2012). No measured shift was compared for Lu.", "limits": "There is no silicon channel, gate metal or fixed charge, and the layer was put at the interface by hand. The potentials have no explicit long-range electrostatics. PET-MAD's energies favour large dipoles more than r²SCAN's do, so it probably exaggerates differences between layers. The slab's free faces can set its gap. The melt's height is fixed by an assumed volume for each oxide, which the added thickness mostly repeats.", "note": "This is one small glass. Its step scatters from glass to glass by 0.6 to 1.2 V, depending on the layer, so only the mean of many is a prediction. A state's shares are of its weight inside VASP's PAW spheres, and another division would give other shares.", "zero_of_the_shifts": "The blank only adds HfO₂ to HfO₂, which should shift nothing, yet its vacuum step lies 0.26 ± 0.05 V from that of the stack with no layer, for an unknown cause. So the zero of these shifts is unsure by about that much, and those from the blank were mostly more negative than the measured ones.", "threshold_shift_of_all_cells_V": {"mean": -0.373, "standard_error": 0.072, "cells": 128, "mean_from_the_stack_with_no_layer": -0.108}, "r2SCAN": {"vacuum_step_hafnia_less_silica_eV": -0.884, "slab_gap_eV": 4.397, "highest_filled_state_shares": {"O": 0.95, "Si": 0.0, "Hf": 0.05, "Lu": 0.0, "Gd": 0.0}, "lowest_empty_state_shares": {"O": 0.25, "Si": 0.04, "Hf": 0.41, "Lu": 0.27, "Gd": 0.03}, "threshold_shift_V": -1.022, "largest_force_left_eV_per_angstrom": 0.332, "dopants": {"Gd": {"effective_coordination_number": 5.14, "oxygen_bond_angstrom": 2.267, "share_of_its_oxygens_on_Si": 0.27, "share_of_its_oxygens_on_Hf": 0.64}, "Lu": {"effective_coordination_number": 4.44, "oxygen_bond_angstrom": 2.156, "share_of_its_oxygens_on_Si": 0.56, "share_of_its_oxygens_on_Hf": 0.56}}, "Si_O_Si_bridges": 37, "oxygens_on_one_Si": 22, "O_O_bonds": 0}, "structure_from_the_learned_potentials": {"cell_angstrom": [10.5, 10.5, 29.0], "elements": "O O O O O Si O Si O O O O Si O Si O Si O Si O O O O Si O Si Si Si O Si O O O Si O Si Si O Si Si O O Si O O Si O Si O O O O O O O Si Si O O O O Si O O O O O O Si O O Si O Hf O O O O Hf Hf O O Hf O O Hf O O Hf O Hf O O O O O Hf O Hf O O O O O O O Hf O O O Hf Hf Hf O O Hf O Hf Hf O O O Hf Hf Hf O O O O O O Hf Hf Hf O O Hf O O O O O O Hf O O O O O O O O Lu Lu O Lu Gd Lu Gd O O O Lu Lu", "tags": "00010111010101100110000000010110111000000010110111001100010111111011110112222121121122112121222212112222122121122112121222111122211211121111121211111111111111111111", "positions_angstrom": [[1.98, 3.914, 7.98], [7.871, 2.614, 8.097], [5.545, 5.747, 6.602], [5.485, 8.347, 10.568], [4.013, 0.08, 6.021], [0.438, 10.088, 11.734], [5.82, 5.051, 10.67], [1.992, 4.464, 11.372], [9.98, 6.447, 5.22], [8.578, 4.481, 10.071], [4.756, 4.007, 8.369], [3.562, 9.514, 15.819], [0.583, 4.335, 8.709], [7.357, 9.901, 9.573], [10.297, 10.091, 17.223], [0.914, 9.46, 8.959], [7.845, 2.907, 6.482], [6.749, 5.224, 13.65], [2.269, 10.138, 9.426], [8.814, 4.104, 5.961], [8.344, 1.584, 5.647], [6.611, 7.559, 8.279], [1.002, 4.284, 5.566], [5.262, 9.753, 6.638], [1.362, 9.98, 6.445], [8.335, 0.04, 6.169], [10.143, 5.045, 6.06], [8.063, 0.353, 10.754], [5.351, 8.254, 6.014], [3.151, 2.796, 15.766], [9.62, 10.472, 10.906], [2.798, 0.661, 8.273], [3.84, 6.339, 9.645], [3.936, 7.692, 10.511], [0.755, 0.434, 13.076], [9.176, 7.733, 5.858], [5.084, 4.227, 6.8], [10.095, 8.07, 7.155], [2.203, 3.553, 6.392], [0.196, 9.522, 7.51], [6.27, 3.27, 6.232], [4.989, 9.603, 8.224], [4.158, 0.066, 14.734], [9.394, 0.018, 7.424], [8.124, 1.926, 10.448], [4.538, 4.814, 9.799], [2.123, 1.965, 6.086], [2.635, 6.971, 13.302], [7.187, 0.123, 12.072], [4.12, 10.277, 13.145], [6.756, 10.362, 6.509], [8.835, 9.25, 5.24], [3.529, 7.609, 12.078], [0.445, 8.521, 11.942], [10.26, 2.956, 8.882], [2.582, 0.539, 6.674], [6.294, 7.138, 6.731], [3.154, 8.866, 9.801], [7.734, 7.048, 6.05], [3.723, 6.842, 14.515], [7.795, 7.714, 12.255], [7.778, 7.629, 16.5], [3.111, 1.368, 14.855], [1.488, 3.211, 12.286], [1.825, 0.298, 10.858], [10.331, 5.324, 7.662], [3.414, 4.019, 10.732], [1.005, 4.945, 10.18], [8.693, 3.044, 9.422], [5.659, 0.158, 15.284], [3.7, 4.014, 5.983], [6.181, 8.896, 9.135], [7.394, 3.11, 18.693], [1.879, 7.207, 22.253], [5.377, 0.524, 23.78], [0.129, 0.838, 21.954], [5.376, 3.331, 23.718], [2.138, 6.18, 17.054], [8.88, 1.957, 22.248], [3.382, 9.005, 19.689], [1.496, 9.63, 19.766], [1.877, 0.525, 23.775], [3.626, 2.738, 19.226], [8.71, 7.763, 17.799], [5.38, 8.584, 23.726], [5.38, 7.208, 22.257], [6.91, 3.715, 16.066], [6.538, 9.77, 19.304], [3.63, 9.873, 23.352], [0.715, 8.704, 17.04], [0.13, 9.875, 23.35], [3.561, 8.046, 17.929], [3.628, 0.839, 21.96], [8.879, 5.772, 23.778], [5.374, 5.771, 23.78], [7.133, 8.616, 21.775], [0.724, 4.685, 17.375], [0.128, 6.091, 21.958], [5.428, 10.053, 17.319], [5.15, 7.364, 19.968], [1.877, 5.771, 23.773], [3.628, 6.092, 21.958], [1.875, 3.332, 23.713], [7.128, 6.092, 21.965], [3.932, 3.713, 14.712], [3.622, 3.361, 21.763], [0.126, 4.62, 23.342], [4.029, 0.092, 18.661], [0.128, 8.612, 21.772], [10.39, 5.821, 18.836], [0.077, 7.845, 19.208], [3.625, 4.621, 23.344], [5.377, 1.957, 22.251], [9.013, 1.723, 20.131], [7.268, 6.068, 16.358], [7.13, 9.874, 23.356], [6.779, 0.982, 17.535], [1.877, 1.956, 22.244], [7.117, 7.843, 19.38], [1.882, 8.582, 23.722], [8.877, 3.333, 23.716], [0.124, 3.362, 21.759], [3.519, 5.982, 18.709], [6.357, 4.651, 17.884], [0.381, 0.813, 19.603], [9.24, 0.056, 16.157], [7.127, 3.366, 21.765], [7.129, 0.842, 21.966], [8.88, 8.584, 23.73], [4.806, 4.42, 19.264], [7.442, 5.726, 19.094], [7.127, 4.622, 23.349], [7.061, 1.234, 19.527], [2.381, 7.897, 16.151], [0.725, 0.877, 17.644], [8.883, 0.525, 23.777], [8.246, 4.904, 14.935], [1.954, 1.93, 20.111], [5.327, 1.914, 20.149], [8.914, 7.548, 20.253], [9.85, 3.335, 17.923], [3.637, 8.615, 21.77], [9.673, 9.806, 18.765], [8.88, 7.211, 22.258], [10.186, 5.382, 15.753], [9.452, 5.533, 13.22], [9.203, 3.136, 14.694], [8.284, 8.008, 15.03], [6.402, 8.296, 17.149], [2.021, 5.596, 12.614], [1.626, 3.39, 15.834], [2.321, 4.299, 18.758], [8.997, 4.253, 19.65], [2.513, 1.344, 12.671], [1.442, 7.615, 14.224], [5.136, 5.311, 15.034], [8.462, 2.095, 16.535], [0.468, 4.126, 14.092], [7.628, 5.58, 11.638], [4.744, 5.657, 17.093], [3.804, 2.499, 17.21], [2.062, 7.185, 19.954], [6.245, 9.024, 12.736], [9.664, 7.658, 13.419]]}, "structure_after_r2SCAN": {"cell_angstrom": [10.5, 10.5, 29.0], "elements": "O O O O O Si O Si O O O O Si O Si O Si O Si O O O O Si O Si Si Si O Si O O O Si O Si Si O Si Si O O Si O O Si O Si O O O O O O O Si Si O O O O Si O O O O O O Si O O Si O Hf O O O O Hf Hf O O Hf O O Hf O O Hf O Hf O O O O O Hf O Hf O O O O O O O Hf O O O Hf Hf Hf O O Hf O Hf Hf O O O Hf Hf Hf O O O O O O Hf Hf Hf O O Hf O O O O O O Hf O O O O O O O O Lu Lu O Lu Gd Lu Gd O O O Lu Lu", "tags": "00010111010101100110000000010110111000000010110111001100010111111011110112222121121122112121222212112222122121122112121222111122211211121111121211111111111111111111", "positions_angstrom": [[1.98, 3.914, 7.98], [7.871, 2.614, 8.097], [5.545, 5.747, 6.602], [5.498, 8.284, 10.567], [4.013, 0.08, 6.021], [0.472, 10.098, 11.804], [5.771, 5.166, 10.622], [2.018, 4.281, 11.288], [9.98, 6.447, 5.22], [8.576, 4.488, 9.967], [4.756, 4.007, 8.369], [3.644, 9.044, 15.633], [0.583, 4.335, 8.709], [7.364, 9.885, 9.623], [10.313, 9.525, 16.918], [0.914, 9.46, 8.959], [7.845, 2.907, 6.482], [6.785, 4.885, 13.451], [2.275, 10.125, 9.432], [8.814, 4.104, 5.961], [8.344, 1.584, 5.647], [6.611, 7.559, 8.279], [1.002, 4.284, 5.566], [5.262, 9.753, 6.638], [1.362, 9.98, 6.445], [8.335, 0.04, 6.169], [10.143, 5.045, 6.06], [8.083, 0.347, 10.798], [5.351, 8.254, 6.014], [3.272, 2.366, 15.544], [9.649, 10.518, 10.993], [2.798, 0.661, 8.273], [3.808, 6.357, 9.501], [3.949, 7.65, 10.468], [0.92, 0.437, 13.118], [9.176, 7.733, 5.858], [5.084, 4.227, 6.8], [10.095, 8.07, 7.155], [2.203, 3.553, 6.392], [0.196, 9.522, 7.51], [6.27, 3.27, 6.232], [4.989, 9.603, 8.224], [4.233, -0.45, 14.511], [9.394, 0.018, 7.424], [8.127, 1.918, 10.442], [4.515, 4.859, 9.739], [2.123, 1.965, 6.086], [2.691, 6.666, 13.21], [7.22, 0.136, 12.128], [4.167, 9.943, 12.904], [6.756, 10.362, 6.509], [8.835, 9.25, 5.24], [3.486, 7.36, 11.986], [0.449, 8.529, 11.998], [10.26, 2.956, 8.882], [2.582, 0.539, 6.674], [6.294, 7.138, 6.731], [3.17, 8.875, 9.83], [7.734, 7.048, 6.05], [3.787, 6.407, 14.392], [7.936, 7.698, 12.236], [7.817, 7.064, 16.311], [3.3, 0.892, 14.755], [1.57, 2.952, 12.095], [1.835, 0.272, 10.862], [10.331, 5.324, 7.662], [3.456, 3.979, 10.64], [1.013, 4.905, 10.181], [8.702, 3.02, 9.407], [5.815, -0.647, 14.891], [3.7, 4.014, 5.983], [6.18, 8.888, 9.16], [7.484, 2.523, 18.341], [1.939, 6.556, 21.912], [5.437, -0.127, 23.44], [0.189, 0.186, 21.614], [5.436, 2.68, 23.378], [2.201, 5.682, 16.865], [8.94, 1.306, 21.907], [3.378, 8.513, 19.431], [1.513, 9.121, 19.454], [1.937, -0.127, 23.435], [3.706, 2.235, 19.011], [8.76, 7.237, 17.588], [5.44, 7.933, 23.386], [5.44, 6.557, 21.916], [6.924, 3.201, 15.737], [6.552, 9.186, 18.997], [3.69, 9.222, 23.011], [0.76, 8.152, 16.825], [0.19, 9.224, 23.01], [3.686, 7.543, 17.705], [3.688, 0.188, 21.62], [8.939, 5.121, 23.437], [5.434, 5.12, 23.44], [7.193, 7.965, 21.435], [0.814, 4.177, 17.179], [0.188, 5.44, 21.618], [5.467, 9.43, 17.088], [5.214, 6.723, 19.693], [1.937, 5.12, 23.433], [3.688, 5.44, 21.617], [1.935, 2.68, 23.372], [7.188, 5.441, 21.624], [3.983, 3.211, 14.347], [3.682, 2.71, 21.422], [0.186, 3.969, 23.002], [4.065, -0.434, 18.383], [0.188, 7.96, 21.432], [10.436, 5.291, 18.591], [0.111, 7.321, 18.96], [3.685, 3.97, 23.004], [5.437, 1.306, 21.911], [9.045, 1.13, 19.812], [7.34, 5.502, 16.16], [7.19, 9.223, 23.016], [6.779, 0.401, 17.201], [1.937, 1.305, 21.904], [7.153, 7.249, 19.141], [1.942, 7.931, 23.381], [8.937, 2.682, 23.376], [0.184, 2.711, 21.419], [3.63, 5.453, 18.488], [6.397, 4.056, 17.598], [0.414, 0.329, 19.242], [9.26, -0.548, 15.82], [7.187, 2.714, 21.425], [7.189, 0.191, 21.626], [8.94, 7.932, 23.389], [4.901, 3.888, 19.028], [7.486, 5.144, 18.796], [7.187, 3.971, 23.009], [7.115, 0.652, 19.183], [2.474, 7.407, 16.016], [0.723, 0.344, 17.285], [8.943, -0.126, 23.437], [8.303, 4.462, 14.681], [2.024, 1.351, 19.789], [5.406, 1.334, 19.831], [8.957, 6.96, 19.963], [9.98, 2.776, 17.71], [3.697, 7.964, 21.43], [9.699, 9.297, 18.477], [8.94, 6.559, 21.917], [10.238, 4.842, 15.584], [9.514, 5.25, 13.09], [9.24, 2.707, 14.392], [8.319, 7.477, 14.865], [6.419, 7.677, 16.928], [2.038, 5.307, 12.586], [1.744, 2.946, 15.591], [2.411, 3.786, 18.554], [9.034, 3.703, 19.349], [2.729, 1.2, 12.61], [1.51, 7.313, 14.126], [5.189, 4.812, 14.794], [8.539, 1.573, 16.226], [0.491, 3.698, 13.904], [7.642, 5.603, 11.523], [4.793, 5.103, 16.833], [3.973, 2.146, 16.974], [2.125, 6.658, 19.661], [6.439, 8.992, 12.865], [9.783, 7.385, 13.354]]}, "run_times": ["melt and quench of 2 cells with the learned potential PET-MAD, 64 runs (164 atoms): 4,223 to 5,994 s each on 4 vCPUs (AMD EPYC).", "r²SCAN relaxation in VASP, 128 runs (164 atoms): 2,207 to 19,687 s each on 16 vCPUs (AMD EPYC, Intel Xeon).", "HSE06 single point in VASP, 4 runs (164 atoms): 1,446 to 2,193 s each on 16 vCPUs (AMD EPYC)."]}